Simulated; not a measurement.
{"formula": "Ti4SnC2P", "space_group": "P-6m2", "property": "plasma frequency and Fermi velocity", "method": {"name": "r²SCAN", "program": "The DFT code and BoltzTraP2 26.3.1", "known_error": "In our tests on 28 metals, its plasma frequencies missed the measured ones by 13% in the median and were mostly too high, most of all in the magnets Fe and FeSn, at 1.7 and 2.6 times the measured."}, "notes": ["BoltzTraP2 interpolated the bands from 192 irreducible k-points. The sums over the Fermi surface are at 300 K, without spin–orbit coupling. The plasma frequency is Drude's, unscreened. All electrons are taken to have one mean free path λ, which isn't calculated. Correlations that make electrons heavier are left out."], "structure": {"cell": {"a": 3.178, "c": 12.576}, "sites": [["Ti", "2g", 0, 0, 0.3652], ["Ti", "2h", "1/3", "2/3", 0.1847], ["Sn", "1a", 0, 0, 0], ["C", "2i", "2/3", "1/3", 0.2715], ["P", "1d", "1/3", "2/3", 0.5]], "relaxed_in": "r²SCAN", "starting_structure": "a calculated one from the Open Quantum Materials Database"}, "values": {"plasma_frequency_eV": 3.02, "rms_fermi_velocity_1e5_m_per_s": 4.12, "resistivity_times_mean_free_path_1e-16_ohm_m2": 22.8, "lowest_plasma_frequency_eV": 1.78, "highest_plasma_frequency_eV": 3.48, "resistivity_times_mean_free_path_along_best_axis_1e-16_ohm_m2": 17.3, "resistivity_times_mean_free_path_along_worst_axis_1e-16_ohm_m2": 62.2}, "ground_state": {"method": "r²SCAN", "program": "dft", "energy_above_hull_meV_per_atom": 22, "magnetic_order": "none"}, "notes_on_the_results": {"notes": ["The plasma frequency is 3.48 eV in the ab plane and 1.78 along c, with a root mean square of 3.02. On their own k-mesh, these sums have 0.28 states per eV and atom at the Fermi level.", "The resistivity times λ is 17.3 × 10⁻¹⁶ Ω m² in the ab plane and 62.2 along c, with a harmonic mean of 22.8."]}, "run_times": {"this_property": ["r²SCAN single point with band energies, 2 runs (8 atoms, 576 k-points): 19 s (bands at 81 k-points) and 22 s (bands at 192 k-points) on 4 vCPUs (AMD EPYC).", "r²SCAN single point with band energies (8 atoms, 576 k-points, bands at 320 k-points): 13 s on 16 vCPUs (AMD EPYC).", "BoltzTraP2, band interpolation and Boltzmann transport, 2 runs (8 atoms, 7 bands): 4 s (81 irreducible k-points) and 5 s (192 irreducible k-points) on 4 vCPUs (AMD EPYC).", "Together these used 6.8 vCPU-minutes."]}}